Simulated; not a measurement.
{"formula": "ZnS", "space_group": "P6_3mc", "property": "second-order optical susceptibility", "method": {"name": "r²SCAN perturbation theory to third order, for the electrons at low frequency with the ions held", "program": "The DFT code, with our own scripts for the figures over directions", "known_error": "In our tests on 17 crystals with gaps over 1.5 eV in r²SCAN, a main entry was typically 15% from the one measured with infrared light and at worst 3 times it, in NaNO₂, and small entries were far rougher."}, "notes": ["The response has local fields but no excitons, and keeps r²SCAN's own gap, which is about 2.7 eV on its k-mesh, though a mesh can miss the band edges.", "d is half of χ⁽²⁾, in Voigt's notation with x along a and z along c. Symmetry, and Kleinman's at low frequency, gives the entries that aren't listed, and all change sign in the inverted crystal.", "A powder's d is Kurtz and Perry's root mean square over orientations, which ignores phase matching. The largest d is a size, without its sign.", "The remaining notes are on the crystal's structure and ground state.", "The gap in r²SCAN is typically 20 to 30% too narrow, by our tests."], "structure": {"cell": {"a": 3.811, "c": 49.799}, "sites": [["Zn", "2a", 0, 0, 0], ["Zn", "2a", 0, 0, 0.1252], ["Zn", "2a", 0, 0, 0.3126], ["Zn", "2b", "1/3", "2/3", 0.0626], ["Zn", "2b", "1/3", "2/3", 0.2501], ["Zn", "2b", "1/3", "2/3", 0.4375], ["Zn", "2b", "1/3", "2/3", 0.6876], ["Zn", "2b", "1/3", "2/3", 0.875], ["S", "2a", 0, 0, 0.0469], ["S", "2a", 0, 0, 0.172], ["S", "2a", 0, 0, 0.3594], ["S", "2b", "1/3", "2/3", 0.1095], ["S", "2b", "1/3", "2/3", 0.297], ["S", "2b", "1/3", "2/3", 0.4844], ["S", "2b", "1/3", "2/3", 0.7345], ["S", "2b", "1/3", "2/3", 0.9219]], "relaxed_in": "r²SCAN", "starting_structure": "a measured one from the Crystallography Open Database"}, "values": {"powder_d_pm_per_V": 6.14, "largest_d_with_pump_and_harmonic_polarised_alike_pm_per_V": 11.5, "light_polarised_for_that_d": "along c", "d_pm_per_V": {"d33": 11.5, "d31": -5.55}, "refractive_indices_for_light_polarised": {"across c": 2.329, "along c": 2.331}, "miller_ratio_pm_per_V": 0.071}, "measured": ["Measured on ZnS (wurtzite, P63mc): refractive index 2.36 (at 589 nm, in the basal plane).", "Measured on ZnS (wurtzite, P63mc): refractive index 2.35 (single crystal, at 671 nm, along c, artificial crystals, microscope).", "Measured on ZnS (wurtzite, P63mc): refractive index 2.368 (at 589 nm, along c).", "Measured on ZnS (wurtzite, P63mc): refractive index 2.25 (at 5000 nm, in the basal plane)."], "ground_state": {"method": "r²SCAN", "program": "dft", "energy_above_hull_meV_per_atom": 0, "magnetic_order": "none"}, "notes_on_the_results": {"notes": ["Miller's ratio is the powder's d over the cube of the mean linear susceptibility. The run bounds its own numerical error at 0.01 pm/V in an entry of d."]}, "run_times": {"this_property": ["r²SCAN DFPT Raman tensors and χ⁽²⁾ with their ground state (32 atoms, 36 k-points, 121-point k-mesh for the density and further k-points of its own for the field's response): 23 min on 16 vCPUs (AMD EPYC)."]}}